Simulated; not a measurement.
{"material": "A free film of polar orthorhombic (Pca2₁) ZrO2 with (010) faces, 6 layers of cations thick, at its crystal's own lattice, with 2 × (NH3 taken up) on each face of the cell", "series": ["A free film of polar orthorhombic (Pca2₁) ZrO2 with (010) faces, 6 layers of cations thick, at its crystal's own lattice, with both faces ended alike. What changes is the ending.", "A free film of a compound in the phase polar orthorhombic (Pca2₁) with (010) faces, 6 layers of cations thick, at its crystal's own lattice, with 2 × (NH3 taken up) on each face of the cell. What changes is the compound.", "A free film of ZrO2 with faces that come from the fluorite cube's {100}, 6 layers of cations thick, at its crystal's own lattice, with 2 × (NH3 taken up) on each face of the cell. What changes is the phase and its face.", "A free film of polar orthorhombic (Pca2₁) ZrO2 with (010) faces, 6 layers of cations thick, at its crystal's own lattice, with n × (NH3 taken up) on each face of the cell. What changes is the number n."], "method": "Plane-wave PAW DFT in VASP 6.6.1, with static nuclei and a 600 eV cutoff, on a neutral periodic film of Zr12O24H12N4 with 14 Å of vacuum and a dipole correction. It was cut from the crystal's r²SCAN+rVV10 structure (indexed on a cell of 5.273, 5.062 and 5.085 Å at 90.0°, 90.0° and 90.0°), with a face of 5.085 × 5.273 Å at 90.0°. Energies are on a 2×2 k-mesh that is shifted off Γ. Levels are on a 2×2 one with Γ, which can miss a band's edge, and so are HSE06's energies, as differences from r²SCAN+rVV10's. One-shot HSE06 is HSE06's energy and levels on r²SCAN+rVV10's orbitals, without self-consistency. There is no vibrational energy, substrate or electrode. The learned potential PET-MAD, with an electrostatic term of ours, relaxed 603 arrangements of a face on 1 cut of the crystal, with the inside held, and then 42 whole films. It also relaxed 9 starts made from the forms that like films take at another thickness or strain, in a smaller cell or in a like compound. This film comes from such a start. With steps from PET-MAD, r²SCAN+rVV10 relaxed 6 structures, and this is the lowest that keeps the phase. The others ended +0.33, +0.88, +0.97, +0.98 and +1.01 eV from it. No larger cell was searched, and no other phase unless this film or a like one fell into it. Every atom was free, with no symmetry. The other functionals' values are single points on that structure and on its crystal's. By our own marks, a film keeps its phase if at most a twentieth of its middle layers' bonds break, as few are new, and as vectors they lie within 0.35 Å of the crystal's on average. A bond that moves by over 1.2 Å counts as broken.", "known_errors": ["r²SCAN+rVV10's adsorption energies of water, with no vibrations, against 10 heats measured on oxides' powders: 39% off on average (our mark is 25%), and 10 are too large in size; the changes between them are 59% off (mark 50%), and 26 of 33 go the right way. This missed our marks.", "r²SCAN+rVV10's adsorption energies of water and ammonia, with no vibrations, against 6 from thermal desorption off single faces of TiO2 and MgO: 24% off on average (our mark is 25%), and 5 are too large in size; the changes between them are 40% off (mark 50%), and 6 of 6 go the right way. This met our marks.", "r²SCAN+rVV10's surface energies with water, against 7 measured on powders: 62% off on average (our mark is 25%), and 0 are too large in size; the changes between them are 92% off (mark 50%), and 13 of 17 go the right way. This missed our marks.", "The crystals' ionisation energies in HSE06, one-shot or self-consistent, against 9 from photoemission on oxides and GaN: 7% off on average (our mark is 10%), and 3 are too large in size; the changes between them are 71% off (mark 50%), and 24 of 27 go the right way. This missed our marks.", "A search with twice the effort, from another seed, found a lower form, by over 0.02 J/m², in 3 of 34 films with an ending or moved ions that keep their phase. The largest gain was 0.09 J/m², or 8% of their mean surface energy.", "The records give the forms so found, but a film with no such start may have missed as much.", "With hydrogen on the faces, the levels depend on which of several nearly tied arrangements is lowest. In 33 of our first 94 watered films with several forms, those within 0.1 eV of each other differed by over 0.5 eV in the vacuum's step, and by up to 1.9 eV, or 30% of an ionisation energy.", "In PBEsol, Quantum ESPRESSO's energies for each area differ from VASP's by 1.1% on average, in 82 of our bare films.", "On average over the 319 of our bare ZrO2 films that had both, one-shot HSE06 differs from self-consistent HSE06 by 0.2% in the energy for each area, +0.05 eV (+0.6%) in the ionisation energy and +0.12 eV (+2.4%) in the gap."], "doubts": ["Some of these results are doubtful; see the notes after them."], "thickness_at_the_crystal's_density_nm": 1.52, "r²SCAN+rVV10_phase": "Of the 40 bonds that its middle has as cut, it has broken 0, and it has made 0 new. As vectors they lie 0.06 Å from the crystal's. The coordination there is 6.8. So it keeps its phase.", "energies": {"about": "The film's energy over that of its crystal and the gases, for the area of its two faces, so it's their mean. The cell takes up 4 NH3, as free molecules at 0 K.", "surface_energy_J_per_m2": {"r²SCAN+rVV10": 0.467, "r²SCAN": 0.467, "PBEsol": 0.309, "LDA": 0.027, "one-shot HSE06": 0.58, "HSE06": 0.573, "spread_as_percent_of_the_main_value": 118}, "the_compound's_usual_phase": "monoclinic (P2₁/c)", "the_film's_energy_over_that_phase's_crystal_and_the_gases_meV_per_cation": {"r²SCAN+rVV10": 165.1, "r²SCAN": 180.1, "PBEsol": 138.5, "LDA": 47.6, "one-shot HSE06": 224.2, "HSE06": 222.5}, "its_own_crystal's_part_of_that_meV_per_cation": {"r²SCAN+rVV10": 34.8, "r²SCAN": 50.0, "PBEsol": 52.3, "LDA": 40.1, "one-shot HSE06": 62.4, "HSE06": 62.7}, "coverage": "7.46 × (NH3 taken up) per nm²", "energy_of_the_change_from_the_bare_film_eV": {"for": "each (NH3 taken up)", "r²SCAN+rVV10": -1.36, "r²SCAN": -1.168, "PBEsol": -1.171, "LDA": -1.592, "one-shot HSE06": -0.977, "HSE06": -0.981, "methods_agree_on_the_sign": "yes"}}, "r²SCAN+rVV10_stress": {"about": "The film's stress beyond its crystal's, as the mean of its two faces. It's positive where a face would shrink, and x is along the cell's first axis.", "surface_stress_N_per_m": {"xx": -1.44, "yy": -0.18, "xy": -0.01}}, "r²SCAN+rVV10_polarisation": {"cations'_mean_shift_against_the_anions_along_x_y_and_the_normal_A": {"in_the_crystal": [-0.289, 0.0, 0.0], "in_the_film's_middle": [-0.305, 0.0, 0.0]}, "about_that_shift": "The film's is the crystal's, plus the mean change in each middle cation's offset from the centre of the 8 anions that are its nearest in the unstrained crystal.", "that_shift_in_the_middle_along_the_crystal's_as_percent_of_it": 105}, "levels_eV": {"the_top's_vacuum_over_the_bottom's": {"r²SCAN+rVV10": 0.0, "r²SCAN": 0.0, "PBEsol": 0.0, "LDA": 0.0, "HSE06": 0.0}, "about_the_edges": "Against the vacuum beside each face. The film's own edges are its last filled and first empty levels, wherever in the film they lie. The crystal's edges are those of the bulk, placed by the mean potential at the middle layers' cations, so they leave out surface states and confinement.", "the_film's_own_edges": {"r²SCAN+rVV10": {"top": {"ionisation_energy": 4.59, "electron_affinity": 0.45}, "bottom": {"ionisation_energy": 4.59, "electron_affinity": 0.45}, "gap": 4.14}, "one-shot HSE06": {"top": {"ionisation_energy": 5.35, "electron_affinity": 0.57}, "bottom": {"ionisation_energy": 5.35, "electron_affinity": 0.57}, "gap": 4.78}, "HSE06": {"top": {"ionisation_energy": 5.27, "electron_affinity": 0.58}, "bottom": {"ionisation_energy": 5.27, "electron_affinity": 0.58}, "gap": 4.69}}, "the_crystal's_edges": {"r²SCAN+rVV10": {"top": {"ionisation_energy": 4.54, "electron_affinity": 0.16}, "bottom": {"ionisation_energy": 4.54, "electron_affinity": 0.16}, "gap": 4.38}, "one-shot HSE06": {"top": {"ionisation_energy": 5.29, "electron_affinity": -0.32}, "bottom": {"ionisation_energy": 5.29, "electron_affinity": -0.32}, "gap": 5.61}, "HSE06": {"top": {"ionisation_energy": 5.22, "electron_affinity": -0.29}, "bottom": {"ionisation_energy": 5.22, "electron_affinity": -0.29}, "gap": 5.51}}, "change_in_the_crystal's_ionisation_energy_from_the_bare_film_as_the_faces'_mean": {"r²SCAN+rVV10": -3.11, "one-shot HSE06": -3.11, "HSE06": -3.19, "methods_agree_on_the_sign": "yes"}}, "r²SCAN+rVV10_structure": {"about": "Coordinations are Hoppe's effective ones, with their weighted bond lengths. An anion's charge is Bader's, with its hydrogens'. A face's anions are those down to 1.2 Å under its outer layer of cations.", "space_group_within_0.05_A": "Pca2_1", "its_cut_leaves_two_like_faces": true, "the_crystal": {"coordination": 6.8, "bond_A": 2.148, "bader_charge_e": 2.68, "anions": ["4 O on 3 cations at 2.12 Å, -1.33 e", "4 O on 4 cations at 2.19 Å, -1.35 e"]}, "layers_of_cations_from_the_top": {"coordination": [6.6, 6.8, 6.8, 6.8, 6.8, 6.6], "bond_A": [2.155, 2.147, 2.153, 2.153, 2.147, 2.156], "bader_charge_e": [2.62, 2.67, 2.68, 2.68, 2.67, 2.62]}, "spacings_between_them_A": [2.292, 2.711, 2.342, 2.71, 2.292], "their_changes_from_the_crystal's_percent": [-2.8, 0.3, -0.7, 0.2, -2.8], "each_face's_anions_and_any_foreign_ones_inside": {"top": ["2 NH3 on 1 cation at 2.37 Å, +0.03 e", "2 O on 2 cations at 2.06 Å, -1.30 e", "2 O on 4 cations at 2.22 Å, -1.36 e"], "bottom": ["2 NH3 on 1 cation at 2.37 Å, +0.03 e", "2 O on 2 cations at 2.06 Å, -1.30 e", "2 O on 4 cations at 2.22 Å, -1.36 e"]}, "cell_A": [[5.085, 0.0, 0.0], [0.0, 5.273, 0.0], [0.0, 0.0, 32.0]], "fractional_positions": {"H": "0.8321 0.0238 0.7812; 0.3314 0.4751 0.7812; 0.4344 0.2046 0.7588; 0.9341 0.2937 0.7585; 0.5989 0.4804 0.7513; 0.0989 0.0178 0.7512; 0.0986 0.5177 0.2488; 0.5985 0.9803 0.2487; 0.9337 0.7936 0.2415; 0.4341 0.7044 0.2412; 0.3309 0.9747 0.2188; 0.8317 0.5238 0.2188", "N": "0.4176 0.3961 0.7558; 0.9176 0.1019 0.7557; 0.9173 0.6018 0.2443; 0.4173 0.8959 0.2442", "O": "0.8893 0.6313 0.7237; 0.3891 0.8658 0.7236; 0.9912 0.2296 0.6659; 0.4913 0.2673 0.6659; 0.9926 0.7538 0.6485; 0.4926 0.7429 0.6485; 0.1170 0.3711 0.5912; 0.6169 0.1258 0.5912; 0.1217 0.8725 0.5666; 0.6218 0.6245 0.5666; 0.9992 0.2350 0.5066; 0.4991 0.2623 0.5066; 0.4991 0.7623 0.4934; 0.9992 0.7350 0.4934; 0.6218 0.1244 0.4334; 0.1216 0.3724 0.4334; 0.6168 0.6256 0.4088; 0.1169 0.8709 0.4088; 0.4925 0.2428 0.3515; 0.9925 0.2536 0.3515; 0.4912 0.7671 0.3341; 0.9911 0.7294 0.3341; 0.3889 0.3657 0.2764; 0.8892 0.1311 0.2763", "Zr": "0.7342 0.9414 0.6929; 0.2343 0.5552 0.6929; 0.2433 0.0384 0.6213; 0.7433 0.4582 0.6213; 0.2493 0.5330 0.5366; 0.7493 0.9643 0.5366; 0.7493 0.4643 0.4634; 0.2493 0.0329 0.4634; 0.7433 0.9580 0.3787; 0.2433 0.5382 0.3787; 0.2341 0.0551 0.3071; 0.7341 0.4412 0.3071"}}, "notes_on_the_results": {"doubts": ["The first empty level of the film lies so near the vacuum's that it may be a state of the vacuum.", "The bare film that its change counts from is only metastable, 0.37 J/m² over one that has left the phase, in r²SCAN+rVV10."]}, "run_times": ["a crystal's r²SCAN+rVV10 relaxation in VASP, with steps from PET-MAD, 2 runs (12 atoms): 274 to 1,361 s each on 16 vCPUs (AMD EPYC).", "a search of the faces with the learned potential PET-MAD, 5 runs (36 to 52 atoms): 195 to 364 s each on 16 vCPUs (AMD EPYC, Intel Xeon).", "a film's r²SCAN+rVV10 relaxation in VASP, with steps from PET-MAD, 11 runs (36 to 52 atoms): 322 to 1,279 s each on 16 vCPUs (AMD EPYC, Intel Xeon).", "relaxations with the learned potential PET-MAD, 9 runs (36 to 52 atoms): 21 to 85 s each on 8 vCPUs (AMD EPYC, Intel Xeon).", "a film's single points in VASP, in r²SCAN+rVV10, r²SCAN, PBEsol and the LDA, with Bader's charges by critic2, 2 runs (36 to 52 atoms): 562 to 821 s each on 16 vCPUs (AMD EPYC, Intel Xeon).", "a film's one-shot HSE06 single point in VASP, after one in r²SCAN+rVV10, 2 runs (36 to 52 atoms): 342 to 635 s each on 16 vCPUs (AMD EPYC, Intel Xeon).", "a film's HSE06 single point in VASP, after one in r²SCAN+rVV10, 2 runs (36 to 52 atoms): 1,712 to 2,614 s each on 32 vCPUs (AMD EPYC).", "a crystal's single points in VASP, in r²SCAN+rVV10, r²SCAN, PBEsol and the LDA, with Bader's charges by critic2 (12 atoms): 230 s on 8 vCPUs (AMD EPYC).", "a crystal's one-shot HSE06 single point in VASP, after one in r²SCAN+rVV10, 3 runs (12 atoms): 86 to 197 s each on 8 vCPUs (AMD EPYC).", "a crystal's HSE06 single point in VASP, after one in r²SCAN+rVV10 (12 atoms): 710 s on 16 vCPUs (Intel Xeon).", "a crystal's single points in VASP, in r²SCAN+rVV10, r²SCAN, PBEsol and the LDA, with Bader's charges by critic2, 2 runs (12 atoms): 179 to 240 s each on 16 vCPUs (AMD EPYC).", "a crystal's HSE06 single point in VASP, after one in r²SCAN+rVV10, 2 runs (12 atoms): 1,148 to 1,197 s each on 32 vCPUs (AMD EPYC).", "a molecule's r²SCAN+rVV10 relaxation in VASP, and its single points in the other functionals (4 atoms): 344 s on 16 vCPUs (Intel Xeon)."]}